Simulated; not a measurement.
{"material": "amorphous Zr₇₇Ni₉P₈Ta₆", "family": "amorphous metals", "design": {"base": "Zr", "second": "Ni", "second_percent": 9, "third": "P", "third_percent": 8, "fourth": "Ta", "fourth_percent": 6}, "nominal_atomic_percent": {"Ni": 9.0, "P": 8.0, "Ta": 6.0, "Zr": 77.0}, "method": "One cell of this glass, which learned potentials quenched from the melt and DFT then relaxed. One cell's values scatter about the glass's. So fast a quench leaves more disorder than a real glass has, and the composition may really crystallise or unmix. VASP then calculated the cells in r²SCAN at one k-point, without spin. A cell counts as relaxed if no force is over 0.15 eV/Å. For the moduli, our DFT code relaxed the atoms of this cell further, to a tolerance of 0.01 eV/Å, in r²SCAN at one k-point, at VASP's volume and with spin treated as in VASP. No atom moved by more than 0.07 Å. Our DFT code then relaxed the atoms again under each of six strains, at ±1%. A cell gives no moduli if an atom then moves by over 0.15 Å. One k-point is coarse for a metal, so a finer mesh could move the moduli either way. The moduli are Voigt's averages, an upper bound. Neighbours are counted within the mean of their solid-angle shells (but within 0.4 Å of the sum of their covalent radii for a pair of B or P with B, Si, P or Ge), and their means are over the atoms. The mean bond length averages each kind of bond's median. The formation energy is from the elements' crystals and molecules, whose runs had their own cutoff and k-meshes, with no correction.", "check_against_measurements": {"summary": "Against measurements on amorphous metals, this method's mean error, and its root-mean-square error in a change, were: density 3% high and 9% (31 cases); Young's modulus 9% low and 17% (58 cases, and 2 with no value). Over amorphous materials of all sorts, they were 1% high and 2% for 50 bond lengths, and 1% high and 13% for 53 coordination numbers. No formation energy or thermal conductivity was compared. Magnetisations were compared almost only for alloys rich in Fe, Co and Ni. The spins start parallel, so a dilute alloy can keep a moment here and really be no ferromagnet, as Co₄₅Y₅₅ did, with 0.12 T. Moduli for which DFT relaxed the atoms under strain, as here, weren't compared with measurements. In those that were, a learned potential proposed how the atoms shift, which relaxes them less fully, and so gives stiffer values. So this record's method is probably further below measured moduli, on average, than that comparison shows.", "properties": {"density": {"bar": "missed, with an error in a change of 9%, against a bar of 5.5% and 80% for predicting no change", "least_change_taken_as_resolved": "10%"}, "Young's modulus": {"bar": "unchecked", "least_change_taken_as_resolved": "22%"}}}, "atoms_in_the_cell": {"Ni": 9, "P": 8, "Ta": 6, "Zr": 77}, "density_g_per_cm3": 7.07, "youngs_modulus_gpa": 70.436, "mean_coordination": 12.2, "mean_bond_length_angstrom": 3.097, "formation_energy_ev_per_atom": -0.207, "bulk_modulus_gpa": 104.446, "shear_modulus_gpa": 25.38, "failures": [], "structure_from_the_learned_potential": {"cubic_cell_side_angstrom": 12.779, "positions_angstrom": {"Ni": [[0.638, 4.901, 9.82], [7.083, 6.383, 5.385], [7.058, 4.914, 0.872], [4.554, 3.448, 7.45], [7.336, 10.873, 7.644], [5.98, 4.274, 3.512], [2.431, 2.398, 7.509], [2.261, 12.69, 8.062], [8.522, 3.245, 4.271]], "P": [[12.771, 9.579, 7.139], [3.785, 11.438, 3.943], [8.36, 10.932, 2.11], [4.319, 8.524, 8.912], [5.311, 2.057, 3.89], [0.147, 5.796, 0.934], [11.441, 1.516, 7.83], [4.961, 8.61, 0.982]], "Ta": [[9.852, 7.65, 9.837], [11.126, 1.329, 0.62], [5.725, 11.103, 5.583], [0.351, 6.027, 5.567], [7.299, 7.433, 0.625], [0.064, 3.629, 4.527]], "Zr": [[9.458, 12.543, 7.269], [12.294, 8.399, 1.364], [10.399, 4.811, 9.887], [4.181, 9.699, 11.258], [6.657, 0.776, 7.808], [12.374, 3.892, 7.548], [0.928, 3.291, 1.847], [2.723, 12.242, 10.834], [6.151, 12.344, 2.844], [10.61, 1.986, 5.362], [1.068, 0.086, 0.752], [3.083, 3.436, 4.683], [3.528, 8.811, 3.663], [2.828, 0.908, 3.08], [4.985, 6.757, 11.535], [4.86, 6.194, 2.045], [1.26, 10.795, 2.928], [2.341, 7.037, 9.947], [2.665, 2.164, 12.135], [9.074, 2.89, 7.747], [4.297, 1.436, 9.333], [10.491, 3.4, 2.442], [7.283, 2.467, 2.013], [5.257, 0.578, 0.006], [7.75, 5.959, 10.929], [6.82, 10.251, 0.108], [3.756, 11.016, 1.232], [4.204, 3.222, 1.745], [4.187, 0.8, 5.997], [8.579, 0.014, 0.086], [2.43, 7.88, 0.601], [7.407, 0.964, 5.148], [11.471, 6.003, 3.191], [8.267, 6.323, 7.787], [3.196, 4.13, 9.854], [6.118, 8.552, 6.486], [9.219, 11.271, 10.119], [8.468, 10.676, 4.791], [12.738, 8.554, 4.657], [8.147, 5.733, 3.078], [0.877, 1.771, 9.489], [5.114, 6.166, 8.159], [2.469, 5.115, 12.542], [4.496, 11.059, 8.163], [9.018, 3.32, 12.327], [10.497, 1.546, 10.262], [1.863, 6.07, 3.134], [9.761, 9.134, 12.268], [12.45, 0.818, 3.25], [12.027, 12.212, 11.327], [7.476, 1.537, 10.524], [11.135, 11.277, 1.548], [9.524, 8.539, 2.375], [6.598, 8.817, 3.211], [12.336, 3.638, 11.932], [2.599, 8.069, 6.762], [1.872, 9.926, 9.076], [1.104, 10.03, 12.234], [4.435, 6.224, 5.067], [12.199, 7.047, 7.954], [10.123, 6.058, 0.256], [9.402, 0.443, 3.029], [12.331, 11.936, 8.251], [2.383, 5.017, 7.228], [11.828, 9.507, 9.882], [6.568, 3.832, 9.078], [2.02, 11.04, 5.951], [11.528, 11.218, 5.136], [7.024, 8.893, 9.63], [0.799, 1.134, 6.1], [6.529, 3.851, 5.959], [9.516, 7.739, 5.193], [5.55, 3.658, 11.987], [9.88, 9.525, 7.478], [6.241, 11.819, 10.355], [10.096, 4.961, 5.733], [12.487, 6.894, 11.279]]}}, "structure_relaxed_by_dft": {"cubic_cell_side_angstrom": 12.779, "positions_angstrom": {"Ni": [[0.641, 5.053, 9.768], [7.107, 6.308, 5.25], [7.165, 4.921, 0.666], [4.486, 3.456, 7.493], [7.366, 10.87, 7.601], [6.077, 4.242, 3.632], [2.346, 2.451, 7.548], [2.26, 12.697, 8.076], [8.497, 3.344, 4.416]], "P": [[12.779, 9.57, 7.051], [3.779, 11.477, 3.922], [8.324, 10.972, 2.159], [4.209, 8.628, 8.606], [5.273, 2.113, 3.924], [0.192, 5.89, 0.895], [11.482, 1.458, 7.856], [4.98, 8.584, 1.021]], "Ta": [[9.775, 7.677, 9.756], [11.138, 1.439, 0.614], [5.755, 11.2, 5.611], [0.221, 6.018, 5.571], [7.343, 7.454, 0.503], [0.033, 3.61, 4.628]], "Zr": [[9.496, 12.491, 7.244], [12.25, 8.468, 1.299], [10.349, 4.894, 9.888], [4.212, 9.412, 11.193], [6.646, 0.72, 7.872], [12.368, 3.854, 7.648], [0.858, 3.33, 1.861], [2.841, 12.121, 10.935], [6.152, 12.38, 2.899], [10.608, 2.015, 5.414], [1.033, 0.177, 0.711], [3.031, 3.45, 4.623], [3.642, 8.849, 3.642], [2.864, 0.934, 2.987], [4.942, 6.463, 11.843], [4.988, 6.237, 2.238], [1.295, 10.777, 2.874], [2.428, 7.068, 9.966], [2.698, 2.147, 12.274], [9.094, 2.851, 7.835], [4.245, 1.465, 9.361], [10.451, 3.404, 2.543], [7.28, 2.506, 2.041], [5.342, 0.742, 0.217], [7.7, 5.947, 10.862], [6.897, 10.215, 0.069], [3.821, 11.056, 1.115], [4.241, 3.414, 1.754], [4.176, 0.859, 6.022], [8.629, 12.768, 0.115], [2.42, 7.871, 0.717], [7.422, 1.03, 5.191], [11.484, 5.976, 3.113], [8.149, 6.314, 7.783], [3.065, 4.057, 9.892], [6.031, 8.514, 6.346], [9.064, 11.308, 10.08], [8.494, 10.674, 4.802], [12.588, 8.582, 4.519], [8.201, 5.708, 2.945], [0.903, 1.585, 9.593], [5.067, 6.192, 8.337], [2.442, 5.084, 12.536], [4.453, 11.17, 8.17], [9.023, 3.365, 12.339], [10.627, 1.485, 10.336], [1.889, 6.101, 3.231], [9.835, 9.148, 12.19], [12.508, 0.819, 3.245], [11.902, 11.955, 11.447], [7.71, 1.411, 10.485], [11.095, 11.294, 1.688], [9.495, 8.487, 2.233], [6.675, 8.796, 3.19], [12.474, 3.739, 11.841], [2.517, 8.081, 6.605], [1.844, 9.895, 9.082], [1.21, 9.942, 12.144], [4.446, 6.201, 5.159], [12.257, 7.055, 7.964], [10.163, 6.063, 0.194], [9.389, 0.487, 3.086], [12.343, 11.869, 8.294], [2.374, 5.007, 7.187], [11.693, 9.505, 9.738], [6.581, 3.756, 9.12], [2.038, 11.049, 5.92], [11.572, 11.287, 5.054], [6.932, 8.971, 9.436], [0.815, 1.111, 6.145], [6.472, 3.866, 6.105], [9.423, 7.705, 5.054], [5.61, 3.402, 11.907], [9.855, 9.472, 7.353], [6.071, 11.864, 10.549], [10.137, 4.986, 5.811], [12.546, 6.998, 11.256]]}}, "run_times": ["tight r²SCAN relaxation in our DFT code, 6 runs (100 atoms): 46 to 366 s each on 16 vCPUs (AMD EPYC, Intel Xeon).", "r²SCAN relaxations in our DFT code at a strain of each sign, 22 runs (100 atoms): 102 to 397 s each on 16 vCPUs (AMD EPYC, Intel Xeon)."]}